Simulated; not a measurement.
{"formula": "RbAuH3", "space_group": "I4/mmm", "property": "electric field gradients and quadrupole couplings", "method": {"name": "r²SCAN", "program": "dft", "known_error": "These runs use's own PAW data, which differ from the ground state's."}, "notes": ["The gradients are for atoms at rest. Vzz is the tensor's principal value of largest size. A coupling is the size of eQVzz/h, for the isotope's tabulated quadrupole moment Q (Stone, IAEA, INDC(NDS)-0833, 2021). A site's number counts its element's sites in the structure's order.", "Spin–orbit coupling is left out, which can move the gradients at and beside Au. In our tests it moved some heavy elements' by next to nothing, and Bi's in Bi₂Se₃ by over half.", "Our tests had no ²H.", "The remaining notes are on the crystal's structure and ground state.", "The gap in r²SCAN is typically 20 to 30% too narrow, by our tests."], "structure": {"cell": {"a": 6.092, "c": 8.739}, "sites": [["Rb", "4d", 0, 0.5, 0.25], ["Au", "2a", 0, 0, 0], ["Au", "2b", 0, 0, 0.5], ["H", "4e", 0, 0, 0.1891], ["H", "8h", 0.309, 0.309, 0]], "relaxed_in": "r²SCAN", "starting_structure": "a calculated one, made by putting other elements into a structure from the Materials Project or the Crystallography Open Database and relaxing it with the learned potential PET-OMat"}, "values": {"sites": {"Rb": {"Vzz_1e21_V_per_m2": 0.164, "asymmetry": 0.0, "isotope": "87Rb", "quadrupole_coupling_size_MHz": 0.53, "highest_NQR_line_MHz": 0.265}, "Au1": {"Vzz_1e21_V_per_m2": -91.6, "asymmetry": 0.0, "Vzz_axis": "along c (towards a neighbouring H)", "isotope": "197Au", "quadrupole_coupling_size_MHz": 1212, "highest_NQR_line_MHz": 606}, "Au2": {"Vzz_1e21_V_per_m2": 83.7, "asymmetry": 0.0, "Vzz_axis": "along c", "isotope": "197Au", "quadrupole_coupling_size_MHz": 1107, "highest_NQR_line_MHz": 554}, "H1": {"Vzz_1e21_V_per_m2": 1.06, "asymmetry": 0.0, "isotope": "2H", "quadrupole_coupling_size_MHz": 0.073, "highest_NQR_line_MHz": 0.055}, "H2": {"Vzz_1e21_V_per_m2": 1.06, "asymmetry": 0.04, "isotope": "2H", "quadrupole_coupling_size_MHz": 0.073, "highest_NQR_line_MHz": 0.056}}}, "ground_state": {"method": "r²SCAN", "program": "dft", "energy_above_hull_meV_per_atom": 4, "magnetic_order": "none"}, "notes_on_the_results": {"notes": ["By Löwdin's projections in the DFT code, Au1's d orbitals hold 9.72 electrons, and dxy + dx²−y² − (dxz + dyz)/2 − dz² is +0.22, with z along the axis of Vzz; Au2's d orbitals hold 9.46 electrons, and dxy + dx²−y² − (dxz + dyz)/2 − dz² is −0.37, with z along the axis of Vzz. These counts move charge from anions to cations, so they compare only between sites with like neighbours, and to about 0.03 electron. A positive imbalance makes Vzz more positive, but uneven p orbitals, which aren't counted, often outweigh it.", "The gradient at Au1 and Au2 is less sure than the known error says. Those of linear gold(I) were 11 to 38% too small, and those of square-planar gold(III) up to 1.9 mm/s off, most of all where the measured one is near zero.", "The remaining notes are on the crystal's structure and ground state.", "The crystal's relaxation began in space group Immm with 10 atoms in the primitive cell, and ended within 0.03 Å of the higher symmetry of space group I4/mmm."]}, "run_times": {"this_property": ["r²SCAN single point with electric field gradients (10 atoms, 6×6×6 k-mesh): 23 s on 4 vCPUs (Intel Xeon).", "r²SCAN single point (10 atoms, 6×6×6 k-mesh): 10 s on 4 vCPUs (Intel Xeon).", "Together these used 2.2 vCPU-minutes."]}}